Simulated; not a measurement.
{"formula": "C22H22N2O6", "space_group": "P-1", "property": "orbital make-up of the electronic states", "method": {"name": "r²SCAN+rVV10, with Löwdin's projections of the states", "program": "our DFT code", "known_error": "In our tests on 61 crystals, our DFT code and VASP agreed within 0.05 eV on a centre and 1 point on a share nine times in ten, but another choice of orbitals often changes a share by 10 to 60% of itself, and typically moves a centre by 0.1 eV, or by 0.3 for an early metal's d and 0.7 for a metal's p."}, "notes": ["Our DFT code projects the states on free atoms' orbitals, made orthogonal by Löwdin's method, and our own script averages over energy, so counts and shares are approximate.", "A shell's centre is the mean energy of the middle 80% of its filled states, over all its element's atoms, and its marks are the means around their 10% and 90% points. Its count includes its share of the bonds, so a formally empty shell has one too.", "Energies are from the valence-band top, and states are counted down to −12 eV. A shell may have gaps between its marks, so its centre is a mean and needn't be a level. Weight in a distant band can pull a mark far out, and the centre too.", "The shares of the highest filled and the lowest empty state are means over any states that are degenerate with them. Those within 0.3 eV can differ, since a flatter band nearby can outweigh that state.", "The rest of the states lies in shells that aren't named, such as most elements' outer s, or in no orbital, as between the atoms.", "The remaining notes are on the crystal's structure and ground state.", "In a crystal of molecules, the gap in r²SCAN+rVV10 was typically 35 to 45% narrower than by G₀W₀ in our tests."], "caution": "Some of these results are doubtful; see the notes after them.", "structure": {"cell": {"a": 6.95, "b": 7.599, "c": 9.012, "alpha": 94.22, "beta": 97.38, "gamma": 99.59}, "sites": [["C", "2i", 0.0266, 0.3154, 0.4223], ["C", "2i", 0.0574, 0.6261, 0.3227], ["C", "2i", 0.0791, 0.5493, 0.6758], ["C", "2i", 0.085, 0.7453, 0.4525], ["C", "2i", 0.1584, 0.67, 0.2036], ["C", "2i", 0.2119, 0.9087, 0.4624], ["C", "2i", 0.2221, 0.0974, 0.8776], ["C", "2i", 0.2606, 0.5145, 0.6093], ["C", "2i", 0.2861, 0.8338, 0.214], ["C", "2i", 0.2786, 0.2006, 0.0296], ["C", "2i", 0.3127, 0.9528, 0.3426], ["H", "2i", 0.0369, 0.2026, 0.344], ["H", "2i", 0.0634, 0.0547, 0.8537], ["H", "2i", 0.1249, 0.6163, 0.7891], ["H", "2i", 0.1384, 0.5764, 0.1039], ["H", "2i", 0.2319, 1.0012, 0.563], ["H", "2i", 0.2734, 0.1835, 0.7934], ["H", "2i", 0.2969, -0.018, 0.8729], ["H", "2i", 0.3638, 0.8671, 0.1204], ["H", "2i", 0.3414, 0.3887, 0.4283], ["H", "2i", 0.4117, 0.0805, 0.3499], ["H", "2i", 0.4939, 0.6952, 0.8267], ["O", "2i", 0.1631, 0.2489, 0.1076], ["O", "2i", 0.4305, 0.593, 0.6627], ["O", "2i", 0.4734, 0.2355, 0.0712], ["N", "2i", 0.227, 0.3955, 0.4886]], "relaxed_in": "r²SCAN+rVV10", "starting_structure": "a measured one from the Crystallography Open Database"}, "values": {"filled_shells": {"C 2p": {"electrons_per_atom": 2.7, "centre_eV": -4.62, "lower_mark_eV": -8.7, "upper_mark_eV": -0.9}, "H 1s": {"electrons_per_atom": 0.6, "centre_eV": -5.41, "lower_mark_eV": -9.5, "upper_mark_eV": -2.8}, "O 2p": {"electrons_per_atom": 4.7, "centre_eV": -3.58, "lower_mark_eV": -7.8, "upper_mark_eV": -0.7}, "N 2p": {"electrons_per_atom": 3.6, "centre_eV": -5.19, "lower_mark_eV": -10.0, "upper_mark_eV": -0.8}}, "shares_within_0.3_eV_of_the_valence_band_top_percent": {"C 2p": 88, "O 2p": 6, "N 2p": 4, "H 1s": 1, "the rest": 1}, "shares_within_0.3_eV_of_the_conduction_band_bottom_percent": {"C 2p": 76, "O 2p": 9, "N 2p": 5, "H 1s": 1, "the rest": 9}, "shares_of_the_highest_filled_state_percent": {"C 2p": 89, "O 2p": 5, "N 2p": 4, "the rest": 1}, "shares_of_the_lowest_empty_state_percent": {"C 2p": 77, "O 2p": 8, "N 2p": 4, "H 1s": 1, "the rest": 10}}, "ground_state": {"method": "r²SCAN+rVV10", "program": "our DFT code", "energy_above_hull_meV_per_atom": 155, "magnetic_order": "none"}, "notes_on_the_results": {"notes": ["What a shell has below the lowest energy that is counted, as in the 2s bands of N, O and F, is left out, so its count can be short. That limit may run through a band here, so the marks and centres of N 2p may depend on it.", "The remaining notes are on the crystal's structure and ground state.", "Its volume ends 9% smaller than in the measured structure from which it began. The calculation leaves out thermal and zero-point expansion."]}, "run_times": {"this_property": ["Our DFT code, r²SCAN+rVV10 single point with density of states (52 atoms, 48 k-points, 448-point k-mesh for the density of states): 2.9 min on 16 vCPUs (Intel Xeon)."]}}